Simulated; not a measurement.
{"formula": "Cs2Rb2V2O7", "space_group": "C2/m", "property": "effective masses", "method": {"name": "r²SCAN without spin–orbit coupling or phonons, as the bare bands' conductivity masses, averaged over each edge's carriers at 300 K", "program": "The DFT code and BoltzTraP2 26.3.1"}, "notes": ["A carrier's mass is the harmonic mean over directions.", "The distance to the next band is the least at one k-point, among the states within 0.1 eV of the edge.", "A density-of-states mass gives the effective density of states at 300 K, and can lie under the conductivity mass where a band isn't parabolic.", "Values are capped at 50 mₑ. A heavier mass is only rough, and the interpolation's noise can make it far too light.", "Coordinates of k are in the reciprocal axes of the conventional cell.", "The remaining notes are on the crystal's structure and ground state.", "In a chromate or an alkali metal's vanadate, the gap in r²SCAN can be too wide, as four were by 15 to 23% in our tests."], "caution": "Some of these results are doubtful; see the notes after them.", "values": {"electron_mass_mₑ": 5.0, "electron_masses_by_direction_mₑ": {"along b": 3.9, "at 8° from the normal to the bc plane": 4.5, "at 8° from c": 8.5}, "electron_density_of_states_mass_mₑ": 4.1, "effective_density_of_conduction_states_at_300_K_per_cm3": 2.1e+20, "conduction_bottom_at": "zone-boundary point k = (1, 0, 0)", "distance_to_the_next_conduction_band_eV": 0.01, "hole_mass_mₑ": 14, "hole_masses_by_direction_mₑ": {"at 6° from a": 7.2, "along b": 16, "at 6° from the normal to the ab plane": "over 50"}, "hole_density_of_states_mass_mₑ": 13, "effective_density_of_valence_states_at_300_K_per_cm3": 1.2e+21, "valence_top_at": "Γ", "distance_to_the_next_valence_band_eV": 0.01}, "structure": {"cell": {"a": 10.864, "b": 6.494, "c": 7.719, "beta": 103.21}, "sites": [["Cs", "4i", 0.3263, 0, 0.2964], ["Rb", "2a", 0, 0, 0], ["Rb", "2c", 0, 0, 0.5], ["V", "4i", 0.3703, 0, 0.8033], ["O", "2b", 0, 0.5, 0], ["O", "4i", 0.2272, 0, 0.8525], ["O", "8j", 0.1114, 0.2876, 0.3139]], "relaxed_in": "r²SCAN", "starting_structure": "a calculated one from the Open Quantum Materials Database"}, "ground_state": {"method": "r²SCAN", "program": "dft", "energy_above_hull_meV_per_atom": 0, "magnetic_order": "none"}, "notes_on_the_results": {"notes": ["Holes, whose edge lies at Γ: 7.24 mₑ at 6° from a, 15.8 along b and 54 at 6° from the normal to the ab plane, with a harmonic mean of 13.6. Their density-of-states mass, with all bands and valleys, is 13.1 mₑ. At the edge's own wavevector, the next band lies 0.14 eV lower. Among the states within 0.1 eV of the edge, that vertical distance falls to about 0.01 eV."], "on_the_method": {"known_error": "We have no test on bands as narrow as its electrons' and holes', whose masses depend strongly on the functional, and whose real carriers often hop as small polarons."}}, "run_times": {"this_property": ["r²SCAN single point with band energies, 4 runs (13 atoms, 36 k-points): from 6 s (bands at 57 k-points) to 25 s (bands at 301 k-points) on 16 vCPUs (Intel Xeon), summing to 70 s.", "r²SCAN single point with band energies (13 atoms, 36 k-points, bands at 14 k-points): 19 s on 4 vCPUs (Intel Xeon).", "BoltzTraP2, band interpolation and Boltzmann transport (13 atoms, 7 bands, 332 irreducible k-points): 5 s on 4 vCPUs (Intel Xeon).", "Together these used 20 vCPU-minutes."]}}